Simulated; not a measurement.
{"formula": "Ce2AmN3", "space_group": "Immm", "property": "band gap", "method": {"name": "HSE06, without phonons or spin–orbit coupling", "program": "dft", "known_error": "In our tests HSE06 left no gap in two magnets that are measured to have one of about 1 eV or more."}, "notes": ["The calculation keeps the crystal's symmetry, so it could miss a gap that needs orbitals or charges to order, or atoms to pair.", "The remaining notes are on the crystal's structure and ground state.", "Nearly all the compounds of Am from which the hull is built are copies of like elements' compounds, so a missing competing phase is likelier than usual.", "r²SCAN leaves the 4f electron of trivalent Ce at the Fermi level, which can make an insulator a metal. A partly filled 4f shell has several states in r²SCAN, and a calculation can end in one that is up to 0.1 eV per atom above the lowest.", "A partly filled 5f shell has several states in r²SCAN, and a calculation can end in one that is up to 0.1 eV per atom above the lowest, with another gap and another ranking of the magnetic orders. In our tests, r²SCAN's volumes for metals with moments on americium ran from 4 to 15% too large. In our tests against measurement, r²SCAN bound trivalent americium too weakly, by about 0.8 eV for each Am atom, and tetravalent by 0.4. So it can make americium divalent where it really isn't.", "The ground state's moments on americium are the spins alone, without the orbital moments that spin–orbit coupling brings. In trivalent americium, the usual kind, the orbital moment cancels the spin, so americium may really have no moment.", "DFT can miss strong correlation in the 5f bands of americium, so the real states at the Fermi level may be quite different.", "r²SCAN can give a metal moments that are too large, or that the real one lacks, and can choose the wrong order."], "caution": "Some of these results are doubtful; see the notes after them.", "structure": {"cell": {"a": 3.563, "b": 5.073, "c": 10.704}, "sites": [["Ce", "4i", 0, 0, 0.334], ["Am", "2a", 0, 0, 0], ["N", "2d", 0.5, 0, 0.5], ["N", "4j", 0.5, 0, 0.1723]], "relaxed_in": "r²SCAN", "starting_structure": "a guess, made by putting other elements into another crystal's structure, with its cell estimated from like compounds, by learned potentials and a fit to DFT's volumes"}, "values": {"band_gap_eV": 0.0}, "ground_state": {"method": "r²SCAN", "program": "dft", "energy_above_hull_meV_per_atom": 5, "band_gap_eV": 0.0, "band_gap_with_spin_orbit_eV": 0.0, "magnetic_order": "antiferromagnetic"}, "notes_on_the_results": {"notes": ["HSE06's state is the lower of two that were found with the d or f orbitals filled differently, by 23 meV per atom."]}, "run_times": {"this_property": ["HSE06 single point with band energies, 2 runs (12 atoms, 72 k-points, bands at 10 k-points, spin-polarised): 22 to 34 min each on 16 vCPUs.", "PBEsol+U single point, 3 runs (12 atoms, 18 k-points, spin-polarised): 11 to 59 s each on 4 vCPUs, summing to 1.8 min.", "PBEsol+U search for the lowest filling of the orbitals (12 atoms, 18 k-points, spin-polarised, light settings): 5.1 min on 4 vCPUs (Intel Xeon).", "Together these used 15 vCPU-hours."]}}